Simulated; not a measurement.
{"formula": "AgF", "space_group": "Pm-3m", "property": "plasma frequency and Fermi velocity", "method": {"name": "r²SCAN", "program": "The DFT code and BoltzTraP2 26.3.1", "known_error": "In our tests on 28 metals, its plasma frequencies missed the measured ones by 13% in the median and were mostly too high, most of all in the magnets Fe and FeSn, at 1.7 and 2.6 times the measured."}, "notes": ["The remaining notes are on the crystal's structure and ground state.", "r²SCAN puts Cu's and Ag's filled d levels too high, so such a compound's gap is typically 1 to 2 eV too narrow, and can close."], "caution": "Some of these results are doubtful; see the notes after them.", "values": {"plasma_frequency_eV": null, "rms_fermi_velocity_1e5_m_per_s": null, "resistivity_times_mean_free_path_1e-16_ohm_m2": null}, "structure": {"cell": {"a": 2.976}, "sites": [["Ag", "1a", 0, 0, 0], ["F", "1b", 0.5, 0.5, 0.5]], "relaxed_in": "r²SCAN", "starting_structure": "a calculated one from the Materials Cloud three-dimensional crystals database, as copied in the data set Massive Atomic Diversity"}, "ground_state": {"method": "r²SCAN", "program": "dft", "energy_above_hull_meV_per_atom": 0, "magnetic_order": "none"}, "notes_on_the_results": {"notes": ["BoltzTraP2 interpolated the bands from 650 irreducible k-points. The sums over the Fermi surface are at 300 K, without spin–orbit coupling. The plasma frequency is Drude's, unscreened. All electrons are taken to have one mean free path λ, which isn't calculated. Correlations that make electrons heavier are left out. The figures below failed a check, so they are only a guide, and aren't given as values.", "The plasma frequency is 0.27 eV in all directions. The root-mean-square velocity is 1.77 × 10⁵ m/s.", "The resistivity times λ is 1500 × 10⁻¹⁶ Ω m² in all directions. A product of over 999 isn't given as a value, since it is only rough, and the k-mesh's noise can make it far too low.", "With under 0.02 states per eV and atom at the Fermi level the sums are unsure, since the k-meshes may miss or misjudge such small pockets of carriers. The valence and conduction bands overlap by next to nothing, if at all, so the number of carriers depends strongly on the temperature."]}, "run_times": {"this_property": ["r²SCAN single point with band energies, 5 runs (2 atoms, 13×13×13 k-mesh): from 3 s (bands at 110 k-points) to 4 s (bands at 320 k-points) on 4 vCPUs, summing to 17 s.", "BoltzTraP2, band interpolation and Boltzmann transport, 3 runs (2 atoms, 6 bands): from 3 s (110 irreducible k-points) to 8 s (650 irreducible k-points) on 4 vCPUs, summing to 15 s.", "Together these used 2.1 vCPU-minutes."]}}